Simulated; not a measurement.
{"formula": "Fe14RuIr", "space_group": "Cmmm", "property": "orbital make-up of the electronic states", "method": {"name": "r²SCAN, with Löwdin's projections of the states", "program": "our DFT code", "known_error": "In our tests on 61 crystals, our DFT code and VASP agreed within 0.05 eV on a centre and 1 point on a share nine times in ten, but another choice of orbitals often changes a share by 10 to 60% of itself, and typically moves a centre by 0.1 eV, or by 0.3 for an early metal's d and 0.7 for a metal's p."}, "notes": ["Our DFT code projects the states on free atoms' orbitals, made orthogonal by Löwdin's method, and our own script averages over energy, so counts and shares are approximate.", "A shell's centre is the mean energy of the middle 80% of its filled states, over all its element's atoms, and its marks are the means around their 10% and 90% points. Its count includes its share of the bonds, so a formally empty shell has one too.", "Energies are from the Fermi level, and states are counted down to −12 eV. A shell may have gaps between its marks, so its centre is a mean and needn't be a level. Weight in a distant band can pull a mark far out, and the centre too.", "Densities of states are of both spins, and are converged to about 5%, except beside narrow peaks and in dips. Those at the Fermi level are averaged over about 0.1 eV, so beside a steep edge they take in its tail.", "The rest of the states lies in shells that aren't named, such as most elements' outer s, or in no orbital, as between the atoms. Most metals' empty p shells aren't projected on, so their neighbours' counts and shares take in part of that weight.", "These states are calculated without spin–orbit coupling, which would split Ir 5d.", "The remaining notes are on the crystal's structure and ground state.", "r²SCAN puts the magnetic metals Cr, Fe and Co too low in energy beside many of their compounds, so one that has been made can seem unstable, most of all where that element is among its competing phases.", "The magnetic orders were compared without spin–orbit coupling, which is strong on Ru, and can change which is lowest.", "r²SCAN can give a metal moments that are too large, or that the real one lacks, and can choose the wrong order."], "values": {"filled_shells": {"Fe 3d": {"electrons_per_atom": 6.7, "centre_eV": -2.45, "lower_mark_eV": -4.6, "upper_mark_eV": -0.7}, "Ru 4d": {"electrons_per_atom": 7.5, "centre_eV": -2.6, "lower_mark_eV": -5.1, "upper_mark_eV": -0.6}, "Ir 5d": {"electrons_per_atom": 8.1, "centre_eV": -3.41, "lower_mark_eV": -5.4, "upper_mark_eV": -1.0}}, "states_at_the_fermi_level_per_eV_per_atom": 0.68, "mean_states_per_eV_per_atom_in_ranges_from_the_fermi_level": {"−1.5 to 0 eV": 1.38, "−0.3 to 0 eV": 0.83, "0 to 0.3 eV": 0.52, "0 to 1.5 eV": 0.52}, "shares_at_the_fermi_level_percent": {"Fe 3d": 75, "Ru 4d": 9, "Ir 5d": 5, "the rest": 12}, "states_at_the_fermi_level_per_eV_per_atom_of_its_element": {"Fe 3d": 0.58, "Ru 4d": 0.93, "Ir 5d": 0.51}}, "structure": {"cell": {"a": 5.807, "b": 8.238, "c": 8.143}, "sites": [["Fe", "2a", 0, 0, 0], ["Fe", "2b", 0.5, 0, 0], ["Fe", "4e", 0.25, 0.25, 0], ["Fe", "4f", 0.25, 0.25, 0.5], ["Fe", "8n", 0, 0.2494, 0.246], ["Fe", "8o", 0.2519, 0, 0.2432], ["Ru", "2c", 0.5, 0, 0.5], ["Ir", "2d", 0, 0, 0.5]], "relaxed_in": "r²SCAN", "starting_structure": "a calculated one from the Alexandria database"}, "ground_state": {"method": "r²SCAN", "program": "our DFT code", "energy_above_hull_meV_per_atom": 8, "magnetic_order": "ferromagnetic"}, "notes_on_the_results": {"notes": ["Within 1.5 eV of the Fermi level the density of states, per eV and atom and averaged over about 0.1 eV, is highest (1.68) at −1.15 eV. Within 1.5 eV of the Fermi level it is lowest (0.34) at +0.40 eV."]}, "run_times": {"this_property": ["Our DFT code, r²SCAN single point with density of states (16 atoms, 320 k-points, 1,568-point k-mesh for the density of states, spin-polarised): 4.0 min on 16 vCPUs (Intel Xeon)."]}}